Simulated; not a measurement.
{"formula": "SrSb2O6", "space_group": "P-31m", "property": "refractive index and optical absorption", "method": {"name": "r²SCAN by independent particles, moved to HSE06's gap, without excitons, local fields, phonons or spin–orbit coupling", "program": "dft", "known_error": "In our tests on 54 crystals with direct gaps over 1.2 eV, it missed the refractive index measured below the gap by 3% on average, while Abbe numbers were about a quarter too high, and absorption near the edge was often only half the measured."}, "notes": ["If p, d or f levels of Sb form a band edge, spin–orbit coupling mixes them, which can brighten a weak or forbidden transition, though not one that parity forbids.", "The remaining notes are on the crystal's structure and ground state.", "The gap in r²SCAN is typically 20 to 30% too narrow, by our tests."], "values": {"refractive_index_at_long_wavelengths": 1.79, "electronic_permittivity": 3.19, "refractive_index_at_589_nm": 1.81, "refractive_index_at_589_nm_by_polarisation": {"across c": 1.83, "along c": 1.78}, "birefringence_at_long_wavelengths": 0.049, "birefringence_at_589_nm": 0.052, "abbe_number": 46, "onset_of_direct_absorption_at_1_per_μm_eV": 5.21, "onset_above_band_gap_eV": 0.38, "onset_of_direct_absorption_at_10_per_μm_eV": 5.71, "direct_absorption_at_589_nm_per_μm": 0, "efficiency_of_an_ideal_solar_cell_0.5_μm_thick_by_direct_absorption_percent": 0.0}, "structure": {"cell": {"a": 5.291, "c": 5.397}, "sites": [["Sr", "1a", 0, 0, 0], ["Sb", "2d", "1/3", "2/3", 0.5], ["O", "6k", 0.3771, 0, 0.295]], "relaxed_in": "r²SCAN", "starting_structure": "a measured one from the Crystallography Open Database"}, "ground_state": {"method": "r²SCAN", "program": "dft", "energy_above_hull_meV_per_atom": 0, "magnetic_order": "none"}, "notes_on_the_results": {"notes": ["Every transition is moved up by 1.04 eV, which makes the least direct gap 5.06 eV, as in HSE06. The band gap in HSE06 is 4.83 eV, and without phonons nothing is absorbed between the two.", "The transition across r²SCAN's least direct gap, at Γ, is weak: its Kane energy 2|p|²/m is 0.46 eV, as a mean over polarisations (0.69 across c and 0.00 along c). That is summed over the 2 transitions within about 0.03 eV of the lowest. The first transition at that point whose mean Kane energy is 1 eV or more lies 0.19 eV higher.", "The polarisations' onsets lie close together: their spread, from where one reaches 1 per μm to where all do, is 0.01 eV.", "Up to 12 eV, the mean ε₂, smoothed, has peaks of 2.1 at 7.0 eV and 5.1 at 10.6 eV.", "The onsets share the error of HSE06's gap. In our tests on crystals other than halides to which it gave 4 to 6 eV, HSE06 missed 14 measured band gaps by 0.4 eV on average, nearly always too narrow, and 28 edges of absorption by as much, either way."]}, "run_times": {"this_property": ["HSE06 single point with band energies (9 atoms, 4×4×4 k-mesh, bands at 1 k-point): 15 s on 16 vCPUs (Intel Xeon).", "r²SCAN single point with independent-particle optics, 2 runs (9 atoms, 150 k-points): 8 s (1 k-point for the optics, 22 empty bands) and 4.9 min (34 empty bands) on 4 vCPUs.", "Together these used 24 vCPU-minutes."]}}